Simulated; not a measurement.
{"formula": "BaLaAl4", "space_group": "F-43m", "property": "electric field gradients and quadrupole couplings", "method": {"name": "r²SCAN", "program": "dft", "known_error": "In our tests on 74 crystals, 83 quadrupole couplings of various elements lay typically 10% from the measured ones, and within 25% four times in five, though small ones can be far off."}, "notes": ["The gradients are for atoms at rest. Vzz is the tensor's principal value of largest size. A coupling is the size of eQVzz/h, for the isotope's tabulated quadrupole moment Q (Stone, IAEA, INDC(NDS)-0833, 2021)."], "structure": {"cell": {"a": 8.289}, "sites": [["Ba", "4a", 0, 0, 0], ["La", "4c", 0.25, 0.25, 0.25], ["Al", "16e", 0.6244, 0.6244, 0.6244]], "relaxed_in": "r²SCAN", "starting_structure": "a calculated one from the Alexandria database"}, "values": {"sites": {"Ba": {"Vzz_1e21_V_per_m2": 0.0}, "La": {"Vzz_1e21_V_per_m2": 0.0}, "Al": {"Vzz_1e21_V_per_m2": 1.2, "asymmetry": 0.0, "Vzz_axis": "along ⟨111⟩", "isotope": "27Al", "quadrupole_coupling_size_MHz": 4.25, "highest_NQR_line_MHz": 1.27}}}, "ground_state": {"method": "r²SCAN", "program": "dft", "energy_above_hull_meV_per_atom": 56, "magnetic_order": "none"}, "notes_on_the_results": {"notes": ["Among the atoms of Al, Vzz lies along 4 different directions.", "By Löwdin's projections, Al's p orbital along the axis of Vzz holds 0.63 electrons, and the two across it 0.74 each on average. These counts move charge from anions to cations, so they compare only between sites with like neighbours, and to about 0.03 electron. In our tests an imbalance of under 0.2 electron followed the gradient poorly."]}, "run_times": {"this_property": ["r²SCAN single point with electric field gradients, 2 runs (6 atoms): 10 s (11×11×11 k-mesh) and 14 s (14×14×14 k-mesh) on 4 vCPUs (AMD EPYC).", "r²SCAN single point (6 atoms, 9×9×9 k-mesh): 8 s on 4 vCPUs (AMD EPYC).", "Together these used 2.1 vCPU-minutes."]}}